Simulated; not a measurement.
{"formula": "HfO2", "space_group": "P2_1/c", "property": "a dopant's or impurity's charge states, levels and formation energy", "of": {"defect": "K on Hf's site"}, "series": ["Guests on Hf's site in HfO2 (P2_1/c)", "K on Hf's site in different crystals"], "results": {"r²SCAN": {"method": {"name": "r²SCAN supercell at one k-point, searched from several starting structures in PBEsol, corrected for its size, and set against HSE06's band edges, with the energies of the states that are stable or nearly so from a larger supercell of 144 atoms", "program": "VASP 6.6.1 for the supercells and the alignment of the band edges, and our DFT code for the host's permittivities, gap in HSE06 and competing phases, with our own scripts for the search, the relaxations and the size correction", "known_error": "As it's run here, against 16 measured levels of s and p elements on a site (12 in Si or Ge), this method was 0.09 eV off on average, or 7% of the gap (34% at worst), where guessing mid-gap is 31% off. That passed our mark. It gave no value for 2 more. The tests of the method as it's run here weren't blind: the calculation, and our rules for which values count, were refined after results on those cases had been seen, though nothing was fitted to them. Localised holes have come out as much as 0.8 eV too deep, which for Zn in Ga₂O₃ was 108% of the measured depth. Formation energies were checked only for 8 interstitial 3d metals in Si, and were 0.43 eV (16%) from measured ones on average, and mostly too low.", "formation_energies": "They are VASP's, all lowered by 0.01 eV, which is our DFT code's difference from it on single points at a charge of −3, each with its own elements. That is because VASP's PAW files here are lighter."}, "values": {"host_band_gap_in_HSE06_eV": 5.68, "stable_charges": null, "transition_levels": [{"charges": "0/-1", "above_valence_band_eV": null, "below_conduction_band_eV": null}, {"charges": "-1/-2", "above_valence_band_eV": null, "below_conduction_band_eV": null}, {"charges": "-2/-3", "rests_on": "the carrier's orbital in the distorted cell without it, which avoids self-interaction", "above_valence_band_eV": 1.88, "below_conduction_band_eV": 3.81, "kind": "hole localised at the defect"}], "formation_energy_with_fermi_level_at_valence_band_top_eV": {"0": null, "-1": 7.51, "-2": 8.63, "-3": 10.5}, "formation_energy_with_fermi_level_in_mid_gap_eV": 1.98, "growth_for_these_energies": {"favours_the_defect": "most", "chemical_potentials_from_elements_at_0_K_eV": {"K": -2.19, "Hf": -9.21}, "in_equilibrium_with": ["O₂ gas at 1000 K and 1 bar", "solid K₄Hf₅O₁₂ from the Materials Project"]}, "unpaired_electrons": {"-1": 0, "-2": 1, "-3": 0}, "capture_of_a_carrier": {"charge_before": -2, "captures": "electron", "zero_phonon_line_eV": 3.81, "relaxation_energy_eV": 1.31, "mean_phonon_energy_meV": 62, "huang_rhys_factor": 21.2, "classical_barrier_to_nonradiative_capture_eV": 1.19, "emission_peak_if_radiative_eV": 2.5, "emission_width_at_300_K_eV": 0.74}}, "bader_charges": {"method": "Bader's partition of r²SCAN's density in our DFT code, on VASP's structures and spins, in units of e. They are usually much smaller than formal charges.", "by_the_cell's_charge": {"+1": {"guest": 0.82, "atom_that_it_replaces": 2.73, "nearest_neighbours": [{"element": "O", "count": 5, "mean_charge": -1.08, "in_the_perfect_crystal": -1.36}]}, "−1": {"guest": 0.79, "atom_that_it_replaces": 2.73, "nearest_neighbours": [{"element": "O", "count": 7, "mean_charge": -1.17, "in_the_perfect_crystal": -1.37}]}, "−3": {"guest": 0.78, "atom_that_it_replaces": 2.73, "nearest_neighbours": [{"element": "O", "count": 7, "mean_charge": -1.34, "in_the_perfect_crystal": -1.37}]}}}, "second_code": {"method": "Our DFT code repeated the stable states in r²SCAN as single points on VASP's structures and spins, with its own PAW files and its own energies of the elements. It then searched each for a lower electronic state, with the spin free and the atoms held. The structures, the band edges, any change in a larger supercell and any hydrogen-like estimate are taken from the first calculation, so those aren't checked. For a localised carrier only the closed shell at its structure was repeated, since its energy is taken from that.", "levels_above_valence_band": {"(−2/−3)": {"VASP_eV": 1.88, "dft_eV": 1.87, "difference_as_percent_of_the_gap": -0.1}}, "formation_energy_from_the_elements_in_mid_gap": {"VASP_eV": 9.01, "dft_eV": 9.0, "difference_as_percent": -0.1}, "search_by_charge": {"+1": "It found no state more than 0.05 eV lower.", "−1": "It found no state more than 0.05 eV lower.", "−3": "It found no state more than 0.05 eV lower."}}}, "HSE06": {"method": {"name": "HSE06 supercell at one k-point, with the atoms relaxed from where r²SCAN left them after a search in PBEsol, and from its own state with a further hole, and corrected for its size, with r²SCAN's changes of energy in a larger supercell of 144 atoms", "program": "Our DFT code, after the semilocal runs in VASP 6.6.1, with our own scripts for the search, the relaxations and the size correction", "known_error": "As it's run here, against 18 measured levels of s and p elements on a site (13 in Si or Ge), this method was 0.08 eV off on average, or 9% of the gap (36% at worst), and mostly too high, where guessing mid-gap is 32% off. That passed our mark. The tests of the method as it's run here weren't blind: the calculation, and our rules for which values count, were refined after results on those cases had been seen, though nothing was fitted to them. It usually binds a localised hole less deeply than the study in r²SCAN does."}, "values": {"host_band_gap_eV": 5.72, "stable_charges": [1, 0, -1, -3], "further_charges_may_be_stable": true, "transition_levels": [{"charges": "+1/0", "above_valence_band_eV": 0.87, "below_conduction_band_eV": 4.85}, {"charges": "0/-1", "above_valence_band_eV": 1.28, "below_conduction_band_eV": 4.44}, {"charges": "-1/-3", "above_valence_band_eV": 1.67, "below_conduction_band_eV": 4.05}]}, "second_code": {"method": "For a random sample, VASP repeated this study in HSE06 with its own PAW files, from the same structures of r²SCAN's, which it relaxed. It shares the host's gap, the step from the supercell's k-point to the valence-band top, the permittivity and r²SCAN's changes in a larger supercell. But for any start with a further hole, it tried only the spins that r²SCAN had, and made no search for a lower state.", "levels_above_valence_band": {"(+1/0)": {"dft_eV": 0.87, "VASP_eV": 0.89, "difference_as_percent_of_the_gap": 0.3}, "(0/−1)": {"dft_eV": 1.28, "VASP_eV": 1.23, "difference_as_percent_of_the_gap": -0.9}, "(−1/−3)": {"dft_eV": 1.67, "VASP_eV": 1.62, "difference_as_percent_of_the_gap": -0.9}}, "formation_energy_from_the_elements_in_mid_gap": {"dft_eV": 9.31, "VASP_eV": 9.25, "difference_as_percent": -0.7}}}, "DD-RSH-CAM": {"method": {"name": "DD-RSH-CAM supercell at one k-point, with the atoms relaxed from where r²SCAN left them after a search in PBEsol, and from its own state with a further hole, and corrected for its size, with r²SCAN's changes of energy in a larger supercell of 144 atoms", "program": "Our DFT code, after the semilocal runs in VASP 6.6.1, with our own scripts for the search, the relaxations and the size correction", "known_error": "As it's run here, against 16 measured levels of s and p elements on a site (13 in Si or Ge), this method was 0.10 eV off on average, or 10% of the gap (42% at worst), and mostly too high, where guessing mid-gap is 31% off. That passed our mark. It gave no value for 2 more. The tests of the method as it's run here weren't blind: the calculation, and our rules for which values count, were refined after results on those cases had been seen, though nothing was fitted to them. Localised holes have come out over 1 eV too deep, which for Li in MgO is over 150% of the measured depth."}, "values": {"host_band_gap_eV": 6.84, "stable_charges": [1, 0, -1, -3], "further_charges_may_be_stable": true, "transition_levels": [{"charges": "+1/0", "above_valence_band_eV": 1.7, "below_conduction_band_eV": 5.15}, {"charges": "0/-1", "above_valence_band_eV": 2.08, "below_conduction_band_eV": 4.76}, {"charges": "-1/-3", "above_valence_band_eV": 2.4, "below_conduction_band_eV": 4.44}]}, "second_code": {"method": "For a random sample, VASP repeated this study in DD-RSH-CAM with its own PAW files, from the same structures of r²SCAN's, which it relaxed. It shares the host's gap, the step from the supercell's k-point to the valence-band top, the permittivity and r²SCAN's changes in a larger supercell. But for any start with a further hole, it tried only the spins that r²SCAN had, and made no search for a lower state.", "levels_above_valence_band": {"(+1/0)": {"dft_eV": 1.7, "VASP_eV": 1.73, "difference_as_percent_of_the_gap": 0.6}, "(0/−1)": {"dft_eV": 2.08, "VASP_eV": 2.03, "difference_as_percent_of_the_gap": -0.8}}, "differences": "The charges that come out stable in the supercell, before any doubt of them, are +1, 0, −1, −3 in our DFT code, but +1, 0, −1, −2, −3 in VASP."}}}, "agreement": "The functionals HSE06 and DD-RSH-CAM agree that this defect can turn positive (a donor level) or negative (an acceptor level), and that it is stable at a charge of +1, 0, −1 and −3. A level counts here however deep it is, and needn't dope the crystal. Further charges may be stable in each. The defect has no settled list of charges in r²SCAN. Of the levels that can be compared, (+1/0) differs most: HSE06 and DD-RSH-CAM put it 15% and 25% of the way up their gaps, and differ by 10% of the gap. Levels that aren't settled in r²SCAN are left out of this comparison, and may differ more. These results aren't independent: the hybrids start from r²SCAN's structures and spins, from each other's, or from their own with a further hole, and try no other charge, and r²SCAN takes HSE06's band edges. At a charge of +1 their spins differ, with a net moment of 0 μB in r²SCAN, 2 μB in HSE06 and 2 μB in DD-RSH-CAM.", "formation_energy_from_the_elements_in_mid_gap": {"about": "The guest comes from its element at 0 K, and any atom that it replaces returns to its own, so no compound limits their chemical potentials. The Fermi level is in the middle of HSE06's gap, and each method has its own lowest charge there. The elements have r²SCAN's structures and magnetic orders in each method, but for weak moments and moves worth under 0.05 eV, and any change that r²SCAN found in a larger supercell is added in each, unless the notes on HSE06 say otherwise. Unless it's noted otherwise, the r²SCAN and rev-vdW-DF2 values are VASP's, shifted by our DFT code's difference from it on single points in r²SCAN. The HSE06 value comes from the same code and supercells as its levels, with no dispersion forces. The rev-vdW-DF2 value comes from single points in VASP on r²SCAN's structures and spins, at each charge within 0.5 eV of the lowest in r²SCAN. HSE06's and rev-vdW-DF2's formation energies haven't been checked against measurements. HSE06's value rests on elemental Hf, and a hybrid is poorly suited to a metal with partly filled d bands.", "r²SCAN": {"program": "VASP, shifted towards our DFT code", "charge": -3, "energy_eV": 9.0}, "HSE06": {"program": "our DFT code", "charge": -3, "energy_eV": 9.31, "by_charge_with_fermi_level_at_valence_band_top_eV": {"+1": 12.4, "0": 13.28, "−1": 14.55, "−3": 17.9}}, "rev-vdW-DF2": {"program": "VASP, shifted towards our DFT code", "charge": -3, "energy_eV": 8.46}, "agreement": {"on_the_sign": "they agree", "spread_eV": 0.85, "spread_as_percent_of_the_mean_size": 10}}, "explaining_quantities": {"about": "These are for the first supercell, and the charges that came out stable, except those whose energy is only an estimate. Each functional relaxes from the last one's structure, and stops once it's predicted to gain under 8 meV more (16 in r²SCAN, after its first step), so distances may be a few hundredths of an Å off its own minimum, or still the last one's. One k-point can split bonds that should be equal, by as much as 6% for a soft centre in a narrow gap, and so a splitting of that size doesn't show a real distortion. A guest's move off its site may be false too. Orbitals are Kohn–Sham ones at the supercell's one k-point, which misses the band edges, and count from that functional's own valence-band top with no correction for the cell's charge, so they aren't transition levels. The nearest atoms needn't all be bonded.", "host_band_edges_on_r²SCAN's_structure_with_the_mean_potentials_aligned": {"r²SCAN": {"valence_band_top_eV": 0.0, "conduction_band_bottom_eV": 4.55}, "HSE06": {"valence_band_top_eV": -0.7, "conduction_band_bottom_eV": 4.98}}, "host_static_permittivity_in_r²SCAN_principal_values": [14.6, 18.2, 20.1], "r²SCAN": {"moments_and_shares": "within VASP's atomic spheres", "nearest_atoms_of_the_replaced_atom_Å": {"O": [2.04, 2.05, 2.13, 2.14, 2.16, 2.24, 2.25]}, "by_charge": {"+1": {"is_settled": false, "nearest_atoms_Å": {"O": [2.32, 2.38, 2.45, 2.46, 2.53, 2.88, 3.07]}, "guest_off_its_site_Å": 0.92, "largest_move_of_a_host_atom_Å": 1.24, "the_cell's_moment_μB": 0, "highest_filled_orbital": {"eV": -0.07, "percent_on_the_guest": 0}, "lowest_empty_orbital": {"eV": 3.48, "percent_on_the_guest": 5}}, "-1": {"is_settled": false, "nearest_atoms_Å": {"O": [2.32, 2.33, 2.42, 2.44, 2.46, 2.49, 2.57]}, "guest_off_its_site_Å": 0.2, "largest_move_of_a_host_atom_Å": 1.54, "the_cell's_moment_μB": 0, "highest_filled_orbital": {"eV": 0.15, "percent_on_the_guest": 2}, "lowest_empty_orbital": {"eV": 4.12, "percent_on_the_guest": 0}}, "-2": {"is_settled": false, "nearest_atoms_Å": {"O": [2.32, 2.34, 2.34, 2.44, 2.46, 2.55, 2.56]}, "guest_off_its_site_Å": 0.19, "largest_move_of_a_host_atom_Å": 0.51, "percent_of_the_trapped_carrier_on_the_guest": 5}, "-3": {"is_settled": false, "no_atom_moved_in_this_functional": true, "nearest_atoms_Å": {"O": [2.3, 2.32, 2.35, 2.44, 2.48, 2.49, 2.5]}, "guest_off_its_site_Å": 0.11, "largest_move_of_a_host_atom_Å": 0.31, "the_cell's_moment_μB": 0, "highest_filled_orbital": {"eV": 0.1, "percent_on_the_guest": 4}, "lowest_empty_orbital": {"eV": 4.87, "percent_on_the_guest": 0}}}}, "HSE06": {"moments_and_shares": "Hirshfeld's and Voronoi's, in our DFT code", "nearest_atoms_of_the_replaced_atom_Å": {"O": [2.04, 2.05, 2.13, 2.14, 2.16, 2.24, 2.25]}, "by_charge": {"+1": {"nearest_atoms_Å": {"O": [2.28, 2.34, 2.44, 2.44, 2.47, 2.48, 2.62]}, "guest_off_its_site_Å": 0.32, "largest_move_of_a_host_atom_Å": 1.39, "the_cell's_moment_μB": 2, "moment_on_the_guest_μB": 0.05, "highest_filled_orbital": {"eV": -0.04, "percent_on_the_guest": 0}, "lowest_empty_orbital": {"eV": 2.11, "percent_on_the_guest": 2}}, "0": {"nearest_atoms_Å": {"O": [2.29, 2.29, 2.42, 2.43, 2.43, 2.49, 2.54]}, "guest_off_its_site_Å": 0.22, "largest_move_of_a_host_atom_Å": 1.39, "the_cell's_moment_μB": 1, "moment_on_the_guest_μB": 0.01, "highest_filled_orbital": {"eV": -0.05, "percent_on_the_guest": 1}, "lowest_empty_orbital": {"eV": 2.34, "percent_on_the_guest": 2}}, "-1": {"nearest_atoms_Å": {"O": [2.3, 2.31, 2.41, 2.43, 2.44, 2.48, 2.57]}, "guest_off_its_site_Å": 0.2, "largest_move_of_a_host_atom_Å": 1.53, "the_cell's_moment_μB": 0, "highest_filled_orbital": {"eV": 0.17, "percent_on_the_guest": 2}, "lowest_empty_orbital": {"eV": 5.69, "percent_on_the_guest": 1}}, "-3": {"nearest_atoms_Å": {"O": [2.3, 2.31, 2.35, 2.44, 2.47, 2.49, 2.5]}, "guest_off_its_site_Å": 0.11, "largest_move_of_a_host_atom_Å": 0.31, "the_cell's_moment_μB": 0, "highest_filled_orbital": {"eV": 0.04, "percent_on_the_guest": 1}, "lowest_empty_orbital": {"eV": 6.04, "percent_on_the_guest": 0}}}}, "DD-RSH-CAM": {"moments_and_shares": "Hirshfeld's and Voronoi's, in our DFT code", "nearest_atoms_of_the_replaced_atom_Å": {"O": [2.05, 2.05, 2.13, 2.14, 2.15, 2.24, 2.25]}, "by_charge": {"+1": {"nearest_atoms_Å": {"O": [2.28, 2.34, 2.44, 2.44, 2.46, 2.49, 2.6]}, "guest_off_its_site_Å": 0.3, "largest_move_of_a_host_atom_Å": 1.44, "the_cell's_moment_μB": 2, "moment_on_the_guest_μB": 0.04, "highest_filled_orbital": {"eV": -0.05, "percent_on_the_guest": 0}, "lowest_empty_orbital": {"eV": 3.67, "percent_on_the_guest": 3}}, "0": {"nearest_atoms_Å": {"O": [2.29, 2.3, 2.43, 2.43, 2.44, 2.5, 2.54]}, "guest_off_its_site_Å": 0.22, "largest_move_of_a_host_atom_Å": 1.43, "the_cell's_moment_μB": 1, "moment_on_the_guest_μB": 0.01, "highest_filled_orbital": {"eV": -0.06, "percent_on_the_guest": 1}, "lowest_empty_orbital": {"eV": 3.84, "percent_on_the_guest": 2}}, "-1": {"nearest_atoms_Å": {"O": [2.31, 2.33, 2.42, 2.43, 2.44, 2.49, 2.56]}, "guest_off_its_site_Å": 0.19, "largest_move_of_a_host_atom_Å": 1.55, "the_cell's_moment_μB": 0, "highest_filled_orbital": {"eV": 0.19, "percent_on_the_guest": 1}, "lowest_empty_orbital": {"eV": 6.89, "percent_on_the_guest": 2}}, "-3": {"nearest_atoms_Å": {"O": [2.31, 2.32, 2.35, 2.45, 2.47, 2.49, 2.5]}, "guest_off_its_site_Å": 0.11, "largest_move_of_a_host_atom_Å": 0.32, "the_cell's_moment_μB": 0, "highest_filled_orbital": {"eV": 0.02, "percent_on_the_guest": 0}, "lowest_empty_orbital": {"eV": 7.14, "percent_on_the_guest": 0}}}}}, "structure": {"host": {"relaxed_in": "r²SCAN", "relaxed_by": "our DFT code", "cell": {"a": 5.113, "b": 5.182, "c": 5.295, "beta": 99.47}, "sites": [["Hf", "4e", 0.2237, 0.0419, 0.2917], ["O", "4e", 0.052, 0.7423, 0.5215], ["O", "4e", 0.4299, 0.1661, 0.6561]], "starting_structure": "a measured one from the Crystallography Open Database"}, "defect_in_r²SCAN": {"supercell_vectors_Å": [[5.978, -5.182, -5.23], [5.978, 5.182, -5.23], [3.385, 0.0, 10.441]], "the_16_nearest_atoms_from_the_guest_by_charge_Å": {"+1, not settled": [["O", -1.45, -0.97, -1.53], ["O", -0.67, 2.15, -0.75], ["O", 2.22, -0.73, 0.73], ["O", 0.22, 1.38, 2.02], ["O", -1.87, -1.07, 1.32], ["O", 1.41, -1.25, -2.18], ["O", -1.83, 1.82, -1.66], ["O", 0.45, -2.98, -0.61], ["Hf", 1.79, 0.35, 2.48], ["O", 0.6, -1.24, 2.95], ["Hf", 2.3, -2.28, -0.64], ["O", -2.45, 1.84, 1.23], ["Hf", -2.87, -1.96, -0.37], ["Hf", -0.31, -2.4, -2.57], ["O", 2.84, 1.82, 1.05], ["O", 0.96, 1.3, -3.18]], "-1, not settled": [["O", 2.08, -0.94, 0.42], ["O", -0.88, -1.55, -1.5], ["O", 0.97, 1.0, 1.98], ["O", -1.22, 1.3, -1.67], ["O", 1.02, 2.05, 0.9], ["O", -1.33, -1.54, 1.44], ["O", -1.81, 1.33, 1.26], ["Hf", -2.3, -2.44, -0.29], ["Hf", 2.57, -0.38, 2.26], ["Hf", -1.84, -0.32, -2.93], ["Hf", -2.22, 2.68, -0.27], ["Hf", 0.26, 2.35, -2.63], ["O", 1.48, 0.76, -3.12], ["Hf", -0.5, 2.34, 2.64], ["O", 2.09, -1.86, -2.25], ["Hf", -2.74, -0.32, 2.33]], "-2, not settled": [["O", 1.1, 1.92, -0.7], ["O", -0.88, -1.49, -1.58], ["O", 2.14, -0.89, 0.37], ["O", -1.34, -1.58, 1.3], ["O", 0.71, 0.79, 2.22], ["O", -1.35, 1.3, -1.73], ["O", -1.81, 1.39, 1.15], ["Hf", 2.37, -0.21, 2.32], ["Hf", -2.31, -2.43, -0.41], ["Hf", 0.36, 2.31, -2.52], ["Hf", -2.7, -0.27, 2.16], ["Hf", -2.25, 2.68, -0.39], ["Hf", -0.51, 2.29, 2.64], ["Hf", -1.86, -0.27, -2.99], ["O", 2.06, -1.81, -2.3], ["O", -3.49, -0.89, 0.26]], "-3, not settled": [["O", 2.02, -1.03, 0.39], ["O", 1.2, 1.85, -0.72], ["O", -0.78, -1.55, -1.59], ["O", -1.26, -1.63, 1.31], ["O", 0.8, 0.74, 2.22], ["O", -1.75, 1.35, 1.16], ["O", -1.26, 1.25, -1.77], ["Hf", 2.45, -0.34, 2.21], ["Hf", -2.22, -2.49, -0.42], ["Hf", -2.61, -0.31, 2.18], ["Hf", 0.47, 2.26, -2.54], ["Hf", -2.15, 2.64, -0.39], ["Hf", -0.42, 2.22, 2.65], ["Hf", -1.77, -0.33, -3.01], ["O", -3.38, -0.94, 0.26], ["O", 2.17, -1.87, -2.32]]}}}, "notes": {"on all the methods": ["Charges from +1 to −3 were calculated, in a supercell of 72 atoms whose images lie 9.5 Å apart. There, at one mean-value k-point, away from Γ, VASP relaxed 104 defect structures with PBEsol, and then, with r²SCAN, the best at each charge that the defect held. A relaxation stops, often at its first step in the second functional, once it is predicted to gain under 4 meV more in the first or 8 meV in the second (16 after its first step), and that gain is counted. One that runs out of steps may have up to 50 meV left. The size correction (after Kumagai and Oba) uses a static permittivity of 15 to 20 by axis. Of the structures in PBEsol, 44 began from random distortions, at charges of +1, 0, −1, −2 and −3, and 35 of these came to no usable end. Where PBEsol left other forms near the best there, the lowest few were relaxed in r²SCAN too. Last, four in PBEsol began from the best structure of a nearby charge. That stage found no clearly lower state that is counted.", "Only the nearest neighbours are listed, so longer bonds may be left out.", "Every value leaves out spin–orbit coupling, which in r²SCAN hardly changes the host's gap.", "The host was relaxed with its symmetry kept. On a coarser k-mesh that both codes took, VASP's gap with the supercell's PAW files differs from our DFT code's in HSE06 by −0.087 eV (−1.5%), and in DD-RSH-CAM by −0.165 eV (−2.4%). The conduction-band bottom is set by our DFT code's gap, so depths below it from VASP's cells would change by as much against VASP's own.", "DD-RSH-CAM's share of exact exchange comes from the electronic permittivity in r²SCAN, and wasn't made self-consistent. Fitted to the screening in the random-phase approximation on r²SCAN's bands, its inverse range is 1.51 Å⁻¹.", "The search can still miss a lower structure. In 91 settled defects of a random sample, twelve further random starting structures at each charge that they held lowered the least energy at some Fermi level by over 0.1 eV in 11, in r²SCAN's first supercell. The median of those falls was 0.4 eV (17% of the gap), and the largest 1.9 eV. Counting unstable charges too, 27 of 424 states fell by over 0.1 eV. This record's values include no such further random structures.", "To scale any error here, 0.1 eV is 1.8% of this crystal's gap in HSE06. The tests and other runs of ours that the methods' notes cite mostly used earlier builds of the programs."], "on r²SCAN": ["Aligned by the mean electrostatic potential, HSE06's valence-band top lies 0.70 eV below r²SCAN's, and its conduction-band bottom 0.43 eV above r²SCAN's, whose gap is 4.55 eV with the supercell's settings. Unless it is said below, a deep level stays put while those edges move, so its depth changes by that edge's shift.", "With r²SCAN, VASP also relaxed the states that are stable or nearly so in a larger supercell, of 144 atoms whose images lie 12.4 Å apart, and corrected them likewise. That changed their energies by +0.05 eV at +1, +0.04 eV at −1, −0.05 eV at −2, +0.02 eV at −2 with the hole trapped and −0.07 eV at −3. The results include those changes, while the structures and the relaxation that follows a capture are the first cell's. Any other charge takes the change of the nearest one that was repeated without a trapped carrier. Counting from the valence-band top, the first cell alone gave (+1/−1) unsettled at 0.72 eV; (−1/−2) unsettled at 1.14 eV; (−2/−3) at 1.96 eV.", "The level (0/−1) isn't settled: at a charge of 0, its hole might trap itself in so polar a crystal, and no distortion that would trap it was calculated. Whatever that state's energy, the charges +1 and −1 cross 0.72 eV above the valence-band top and 4.97 eV below the conduction-band bottom, so the acceptor level is at least that deep. The level (−1/−2) isn't settled, since if the localised hole comes out too deep, it comes out too near the valence band. The crossing (−1/−3) doesn't depend on that, and lies 1.50 eV above the valence-band top. At the level (−2/−3) the hole is localised on a pair of O that were 2.43 Å apart. Its energy is taken from the orbital that it empties, in the distorted cell with that orbital filled, since r²SCAN would spread it out, and moves with the valence-band top from r²SCAN to HSE06.", "At a charge of −3, it has 7 O at 2.30 to 2.50 Å, where Hf had 7 O at 2.04 to 2.25 Å. At a charge of −1, it has 7 O at 2.32 to 2.57 Å, where Hf had 7 O at 2.04 to 2.25 Å, and one O atom has moved 1.5 Å off its site, and two O have formed a bond of 1.50 Å. At a charge of +1, it has 5 O at 2.32 to 2.53 Å, where Hf had 7 O at 2.04 to 2.25 Å (of which 2 O are now 3.07 to 3.30 Å away), and lies 0.9 Å off the site, and 2 O atoms have moved 1.2 Å off their sites, and two O have formed a bond of 1.49 Å. At a charge of −2 the defect has the localised hole. It is shared by two O, which close from 2.43 to 2.13 Å and hold 54% and 27% of its orbital.", "At a charge of −2 the defect can capture an electron from the conduction-band bottom, which frees 3.81 eV. The atoms then move, by 3.2 amu^½ Å in mass-weighted distance, and give 1.31 eV to phonons, so the emission peaks at 2.50 eV. Of that relaxation, 0.23 eV is the correction for the cell's size, mostly for the ions' polarisation beyond it. The motion and its forces are only those within the cell. By the forces that set off that motion, the phonons' mean energy is 62 meV, and so the Huang–Rhys factor is 21. That makes the band 0.67 eV wide at half its height in the cold, and 0.74 eV at 300 K. The two states' parabolas cross 1.2 eV up, which is the classical barrier to capture without light. Any error in HSE06's gap passes into these energies. Stiff modes rule the phonons' mean energy, so the Huang–Rhys factor is a lower bound. In our tests of an earlier version of this method in GaN, emission peaks were 0.15 to 0.9 eV too low, or 4 to 26% of its gap.", "These further numbers aren't settled. A state at a charge of 0 isn't counted, since this method can't put a further, loosely held hole on the same footing as the trapped first one. If it is counted, then by r²SCAN's own states, at +1, 0, −1, −2 and −3, without the trapped one, (+1/0) lies 0.25 eV above the valence-band top, and (0/−1) lies 1.19 eV above the valence-band top.", "By this method a hole also traps itself in the perfect crystal, by 0.40 eV, so no more than the rest of its depth binds it to the defect. Whether a charge more positive than 0 is stable isn't known, since that turns on an energy that this method can't give.", "These numbers aren't settled, and are only for information. The charges that came out stable are +1, −1, −2 and −3. With the Fermi level at the valence-band top, the formation energy came out at 6.07 eV at a charge of +1 and 7.40 eV or less at 0. A bound isn't a run's energy, but that of the next charge with a weakly bound carrier added. Counted from the valence-band top, the runs put the level (+1/−1) at 0.72 eV and the level (−1/−2) at 1.11 eV.", "O₂ is taken as no richer than at 1000 K and 1 bar, and all else is at 0 K. With the Fermi level less than 2.18 eV below the conduction-band bottom its energy is below zero, so it would form until it had pushed the Fermi level back.", "HSE06 often makes so wide a gap too narrow, by a few tenths of an eV or, in the widest, by over 2 eV, so levels may lie further from one edge or both than is given, and one just inside the true gap may be missed. The edges' error also passes into the formation energies of charged states, and of those with a shallow or localised carrier.", "The chemical potentials rest on energies at 0 K in r²SCAN, by our DFT code, of the elements, the host and any competing phases, each relaxed within its symmetry and searched for lower magnetic states in small cells. Those phases were picked from lists of known and predicted crystals by earlier calculations and learned potentials' estimates, so one may have been missed. Unmeasured cells that seem to be only the host with a little of the guest weren't counted.", "Between the charges +1 and −1 this K's Bader charge changes by only 0.03 e, so the carriers that make that difference probably lie mostly on the host's atoms.", "Between the charges −1 and −3 this K's Bader charge changes by only 0.01 e, so the carriers that make that difference probably lie mostly on the host's atoms.", "This K has no valence electron left to give once the defect's charge is −3, so at −1 and +1 the further holes are on the host's atoms."], "on HSE06": ["Our DFT code then relaxed the perfect cell and seven of the defect's structures in HSE06, on the same lattice. The perfect cell's atoms hardly moved. The valence-band top and the gap of 5.72 eV are HSE06's by our DFT code for the crystal's own cell, whose atoms were relaxed likewise, but on a k-mesh and with its symmetry kept. That widened the gap by 0.04 eV.", "At each structure's end our DFT code searched for a lower electronic state, with the net spin free. The atoms were held in that search, so it can miss a state that is lower only once they have moved. For the states that count it found none more than 0.03 eV lower.", "At a charge of +1 the defect was also relaxed from this hybrid's state at a charge of 0, with a further hole put on another O nearby, which gave the state that counts, whose gain on relaxing is from there. It takes the larger supercell's change at 0, whatever is said of its own charge.", "With r²SCAN, VASP also relaxed the states that are stable or nearly so in a larger supercell, of 144 atoms whose images lie 12.4 Å apart, and corrected them likewise. That changed their energies by +0.05 eV at +1, +0.04 eV at −1, +0.02 eV at −2 and −0.07 eV at −3. HSE06 wasn't run in that cell, and its energies at those charges are given the same changes. Any other charge takes the change of the nearest one that was repeated without a trapped carrier. Where its own hole is spread and not trapped, that state takes the change of the one without it.", "As the Fermi level rises through the gap, the defect's charge goes from +1 to 0, then −1, then −3. (+1/0) lies 0.87 eV above the valence-band top and 4.85 eV below the conduction-band bottom. (0/−1) lies 1.28 eV above the valence-band top and 4.44 eV below the conduction-band bottom. (−1/−3) lies 1.67 eV above the valence-band top and 4.05 eV below the conduction-band bottom. It takes more than one electron at once (negative U), and there the charge −2 lies 0.14 eV higher.", "Counting from the valence-band top, the study from r²SCAN's energies, in HSE06's gap of 5.68 eV on r²SCAN's structure, has (+1/−1) unsettled at 0.72 eV; (−1/−2) unsettled at 1.11 eV; (−2/−3) at 1.88 eV. That study's energy at a charge of −2 isn't plain r²SCAN's, whose self-interaction tends to spread a carrier. The trapped hole's energy is taken from its orbital, as calculated in the same structure without that carrier. Not all of that study's levels are settled.", "At a charge of −3, it has 7 O at 2.30 to 2.50 Å, where Hf had 7 O at 2.04 to 2.24 Å. At a charge of −1, it has 7 O at 2.30 to 2.57 Å, where Hf had 7 O at 2.04 to 2.24 Å, and one O atom has moved 1.5 Å off its site, and two O have formed a bond of 1.46 Å. At a charge of 0, with one unpaired electron and 86% of the atoms' spin on two O, it has 7 O at 2.29 to 2.54 Å, where Hf had 7 O at 2.04 to 2.24 Å, and one O atom has moved 1.4 Å off its site, and two O have formed a bond of 1.30 Å. At a charge of +1, with two unpaired electrons and 89% of the atoms' spin on four O, it has 7 O at 2.28 to 2.62 Å, where Hf had 7 O at 2.04 to 2.24 Å, and lies 0.3 Å off the site, and one O atom has moved 1.4 Å off its site, and two O have formed a bond of 1.30 Å.", "The defect's own relaxation in HSE06 gained 0.98 eV at +1, 0.16 eV at 0, 0.05 eV at −1, 0.02 eV at −2 and 0.01 eV at −3. With self-interaction taken out, the study in r²SCAN traps a hole 1.88 eV from the valence-band top, at a charge of −2. Methods can differ by half an eV or more on such a carrier, even on one structure.", "The following capture's numbers are only for information, and aren't settled, since one of its two states isn't counted as stable. At a charge of −1 the defect can capture an electron from the conduction-band bottom, which frees 3.91 eV. The atoms then rearrange, by 9.6 amu^½ Å in mass-weighted distance, and give 4.25 eV to phonons, which is more than that, so it gives off no light. Of that relaxation, 0.27 eV is the correction for the cell's size, mostly for the ions' polarisation beyond it. The motion and its forces are only those within the cell. An atom moves by 1.5 Å or more, even to the nearest copy of the final structure. By the forces that set off that motion, the phonons' mean energy is 28 meV, and so the Huang–Rhys factor is 151. The two states' parabolas cross 0.01 eV up, which is the classical barrier to capture without light. Any error in HSE06's gap passes into these energies. This capture is at the level (−1/−2), 1.81 eV above the valence-band top and 3.91 eV below the conduction-band bottom. That isn't among the levels above, since the state at a charge of −2 misses being stable by 0.14 eV where it comes nearest. In that state, with one unpaired electron and 91% of the atoms' spin on two O, it has 7 O at 2.31 to 2.58 Å, where Hf had 7 O at 2.04 to 2.24 Å.", "HSE06 often makes so wide a gap too narrow, by a few tenths of an eV or, in the widest, by over 2 eV, so levels may lie further from one edge or both than is given, and one just inside the true gap may be missed.", "The search can miss holes that are trapped on separate anions, and the hybrid was given a further start for them only where its notes say so, on one choice of atoms. So a state with several holes may lie lower than any here, by some tenths of an eV or more, which would move or add levels on the valence band's side.", "A further hole began with its spin parallel to the others. ", "This K has no valence electron left to give once the defect's charge is −3, so at −1 the further holes are on the host's atoms."], "on DD-RSH-CAM": ["Our DFT code then relaxed the perfect cell and seven of the defect's structures in DD-RSH-CAM, on the same lattice. The perfect cell's atoms moved by up to 0.02 Å, which gained 0.04 eV, and the defect's structures were given the same moves beforehand. The valence-band top and the gap of 6.84 eV are DD-RSH-CAM's by our DFT code for the crystal's own cell, whose atoms were relaxed likewise, but on a k-mesh and with its symmetry kept. That widened the gap by 0.09 eV. DD-RSH-CAM's share of exact exchange falls from 100% at short range to 22% at long range, which is the inverse of the crystal's electronic permittivity, and is half way between at 0.3 Å. Where a band edge is made of d levels whose shell isn't full, DD-RSH-CAM's gap can be far too wide: by 1 to 3 eV in the monoxides from MnO to NiO (Liu et al., 2020, J. Phys.: Condens. Matter 32, 015502). In our tests it is 0.7 eV too wide in TiO₂, whose shell is empty, and in LiCoO₂, whose cobalt has no moment, it is 6.5 eV where HSE06 gives 4.2.", "At each structure's end our DFT code searched for a lower electronic state, with the net spin free. The atoms were held in that search, so it can miss a state that is lower only once they have moved. For the states that count it found none more than 0.03 eV lower.", "At a charge of +1 the defect was also relaxed from this hybrid's state at a charge of 0, with a further hole put on another O nearby, which gave the state that counts, whose gain on relaxing is from there. It takes the larger supercell's change at 0, whatever is said of its own charge.", "With r²SCAN, VASP also relaxed the states that are stable or nearly so in a larger supercell, of 144 atoms whose images lie 12.4 Å apart, and corrected them likewise. That changed their energies by +0.05 eV at +1, +0.04 eV at −1, +0.02 eV at −2 and −0.07 eV at −3. DD-RSH-CAM wasn't run in that cell, and its energies at those charges are given the same changes. Any other charge takes the change of the nearest one that was repeated without a trapped carrier. Where its own hole is spread and not trapped, that state takes the change of the one without it.", "As the Fermi level rises through the gap, the defect's charge goes from +1 to 0, then −1, then −3. (+1/0) lies 1.70 eV above the valence-band top and 5.15 eV below the conduction-band bottom. (0/−1) lies 2.08 eV above the valence-band top and 4.76 eV below the conduction-band bottom. (−1/−3) lies 2.40 eV above the valence-band top and 4.44 eV below the conduction-band bottom. It takes more than one electron at once, but there the charge −2 lies 0.05 eV higher, so near that a negative U isn't shown.", "Counting from the valence-band top, the study from r²SCAN's energies, in HSE06's gap of 5.7 eV, has (+1/−1) unsettled at 0.72 eV; (−1/−2) unsettled at 1.11 eV; (−2/−3) at 1.88 eV. That puts (−2/−3) 3.81 eV below HSE06's conduction-band bottom. That study's energy at a charge of −2 isn't plain r²SCAN's, whose self-interaction tends to spread a carrier. The trapped hole's energy is taken from its orbital, as calculated in the same structure without that carrier. Not all of that study's levels are settled.", "At a charge of −3, it has 7 O at 2.31 to 2.50 Å, where Hf had 7 O at 2.04 to 2.25 Å. At a charge of −1, it has 7 O at 2.31 to 2.56 Å, where Hf had 7 O at 2.04 to 2.25 Å, and one O atom has moved 1.5 Å off its site, and two O have formed a bond of 1.42 Å. At a charge of 0, with one unpaired electron and 91% of the atoms' spin on two O, it has 7 O at 2.29 to 2.54 Å, where Hf had 7 O at 2.04 to 2.25 Å, and one O atom has moved 1.4 Å off its site, and two O have formed a bond of 1.28 Å. At a charge of +1, with two unpaired electrons and 92% of the atoms' spin on four O, it has 7 O at 2.28 to 2.60 Å, where Hf had 7 O at 2.04 to 2.25 Å, and lies 0.3 Å off the site, and one O atom has moved 1.4 Å off its site, and two O have formed a bond of 1.29 Å.", "The defect's own relaxation in DD-RSH-CAM gained 0.89 eV at +1, 0.24 eV at 0, 0.07 eV at −1, 0.02 eV at −2 and 0.01 eV at −3. With self-interaction taken out, the study in r²SCAN traps a hole 1.88 eV from the valence-band top, at a charge of −2. Methods can differ by half an eV or more on such a carrier, even on one structure.", "The following capture's numbers are only for information, and aren't settled, since one of its two states isn't counted as stable. At a charge of −1 the defect can capture an electron from the conduction-band bottom, which frees 4.39 eV. The atoms then rearrange, by 9.7 amu^½ Å in mass-weighted distance, and give 4.49 eV to phonons, which is more than that, so it gives off no light. Of that relaxation, 0.27 eV is the correction for the cell's size, mostly for the ions' polarisation beyond it. The motion and its forces are only those within the cell. An atom moves by 1.5 Å or more, even to the nearest copy of the final structure. By the forces that set off that motion, the phonons' mean energy is 23 meV, and so the Huang–Rhys factor is 195. The two states' parabolas cross 0.00 eV up, which is the classical barrier to capture without light. Any error in DD-RSH-CAM's gap passes into these energies. This capture is at the level (−1/−2), 2.45 eV above the valence-band top and 4.39 eV below the conduction-band bottom. That isn't among the levels above, since the state at a charge of −2 misses being stable by 0.05 eV where it comes nearest. In that state, with one unpaired electron and 92% of the atoms' spin on two O, it has 7 O at 2.31 to 2.55 Å, where Hf had 7 O at 2.04 to 2.25 Å.", "The search can miss holes that are trapped on separate anions, and the hybrid was given a further start for them only where its notes say so, on one choice of atoms. So a state with several holes may lie lower than any here, by some tenths of an eV or more, which would move or add levels on the valence band's side.", "A further hole began with its spin parallel to the others. ", "This K has no valence electron left to give once the defect's charge is −3, so at −1 the further holes are on the host's atoms."]}, "run_times": ["HSE06 single point, with a search for lower states, in our DFT code (72 atoms): 380 s on 8 vCPUs (AMD EPYC).", "HSE06 relaxation, with a search for lower states, in our DFT code, 2 runs (72 atoms): 234 to 2,289 s each on 8 vCPUs (AMD EPYC).", "HSE06 band edges of the host in our DFT code (12 atoms): 18 s on 16 vCPUs (AMD EPYC).", "HSE06 relaxation of the host's own cell in our DFT code (12 atoms): 77 s on 8 vCPUs (AMD EPYC).", "HSE06 band edges of the host in our DFT code (12 atoms): 34 s on 8 vCPUs (AMD EPYC).", "HSE06 relaxation, with a search for lower states, in our DFT code, 5 runs (72 atoms): 20 to 30 s each on one H200.", "HSE06 relaxation, with a search for lower states, in our DFT code (72 atoms): 39 s on one H100.", "DD-RSH-CAM single point, with a search for lower states, in our DFT code (72 atoms): 658 s on 8 vCPUs (AMD EPYC).", "DD-RSH-CAM relaxation, with a search for lower states, in our DFT code, 2 runs (72 atoms): 457 to 4,254 s each on 8 vCPUs (AMD EPYC).", "DD-RSH-CAM band edges of the host in our DFT code (12 atoms): 44 s on 16 vCPUs (AMD EPYC).", "DD-RSH-CAM relaxation of the host's own cell in our DFT code (12 atoms): 110 s on 8 vCPUs (AMD EPYC).", "DD-RSH-CAM band edges of the host in our DFT code (12 atoms): 155 s on 8 vCPUs (Intel Xeon).", "DD-RSH-CAM relaxation, with a search for lower states, in our DFT code, 6 runs (72 atoms): 33 to 53 s each on one H200.", "HSE06 single point, with a search for lower states, in our DFT code (72 atoms): 24 s on one H200.", "DD-RSH-CAM single point, with a search for lower states, in our DFT code (72 atoms): 37 s on one H200.", "HSE06 single point of a reference in our DFT code, 2 runs (1 to 2 atoms): 16 to 61 s each on 8 vCPUs (AMD EPYC).", "r²SCAN single point, with a search for lower states, in our DFT code, 5 runs (72 atoms): 41 to 73 s each on 8 vCPUs (AMD EPYC).", "r²SCAN single point of a reference in our DFT code, 2 runs (1 to 2 atoms): 4 to 7 s each on 8 vCPUs (AMD EPYC)."]}